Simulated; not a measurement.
{"formula": "Sr6YAl(BO3)6", "space_group": "R-3", "property": "Seebeck coefficient against doping and temperature", "of": {"carriers": "electrons"}, "method": {"name": "Boltzmann equation at a constant relaxation time, on HSE06's bands with spin–orbit coupling, as our own script fitted them to its levels and r²SCAN's", "program": "The DFT code and BoltzTraP2 26.3.1", "known_error": "In our only tests with gaps over 1 eV in r²SCAN, on three oxides and TiCoSb, whose gaps reach 2.2 eV, it fell short of all 14 measured coefficients, typically by a third."}, "notes": ["BoltzTraP2 interpolated the bands from 73 k-points that symmetry leaves distinct, and misses further points near the edges by about 2 meV.", "Each mass is that of one parabolic band with as many electrons and the same conductivity or Seebeck coefficient.", "The values without an axis are for grains of all orientations side by side.", "While one sign of carrier conducts, the coefficient depends on how the relaxation time changes with energy, and not on its length. The second set of values has scattering in proportion to the density of states, which in doped crystals missed measurements by more, nearly always falling short, and sometimes had the wrong sign.", "The highest power factor is sought among the dopings of 10¹⁷ to 10²¹ per cm³ that give the coefficient the carriers' own sign, and leave the Fermi level within 0.5 eV of the gap.", "Doping only moves the Fermi level in the static crystal's bands, which is crude at 10²¹ per cm³. Phonon drag and polarons are left out, and whether the crystal can be so doped or so heated isn't calculated.", "The remaining notes are on the crystal's structure and ground state.", "The gap in r²SCAN is typically 20 to 30% too narrow, by our tests."], "caution": "Some of these results are doubtful; see the notes after them.", "values": {"net_doping_per_cm3": [1e+18, 1e+19, 1e+20, 1e+21], "seebeck_coefficient_microvolt_per_K": {"300 K": [-404, -214, -68, null], "600 K": [-495, -300, -126, null], "900 K": [-550, -354, -170, -43]}, "seebeck_coefficient_with_scattering_by_density_of_states_microvolt_per_K": {"300 K": [-353, -169, -40, null], "600 K": [-443, -249, -84, null], "900 K": [-496, -300, -121, 17]}, "seebeck_coefficient_by_axis_microvolt_per_K": {"a": {"300 K": [-404, -214, -68, null], "600 K": [-495, -299, -126, null], "900 K": [-550, -353, -170, -43]}, "c": {"300 K": [-404, -214, -69, null], "600 K": [-495, -300, -126, null], "900 K": [-550, -354, -170, -42]}}, "conductivity_over_relaxation_time_1e18_per_ohm_m_s": {"300 K": [0.055, 0.54, 5.1, null], "600 K": [0.052, 0.52, 4.9, null], "900 K": [0.049, 0.49, 4.7, 27]}, "conductivity_over_relaxation_time_by_axis_1e18_per_ohm_m_s": {"a": {"300 K": [0.055, 0.54, 5.1, null], "600 K": [0.052, 0.52, 4.9, null], "900 K": [0.049, 0.49, 4.7, 27]}, "c": {"300 K": [0.055, 0.54, 5.1, null], "600 K": [0.052, 0.52, 4.9, null], "900 K": [0.049, 0.49, 4.7, 27]}}, "fermi_level_above_the_conduction_band_bottom_eV": {"300 K": [-0.06, 0.01, 0.15, null], "600 K": [-0.17, -0.04, 0.13, null], "900 K": [-0.3, -0.12, 0.1, 0.49]}, "conductivity_mass_in_electron_masses": {"300 K": [0.51, 0.52, 0.55, null], "600 K": [0.54, 0.54, 0.57, null], "900 K": [0.57, 0.57, 0.6, 1.0]}, "seebeck_mass_in_electron_masses": {"300 K": [0.5, 0.5, 0.5, null], "600 K": [0.51, 0.51, 0.52, null], "900 K": [0.52, 0.52, 0.53, 0.48]}, "highest_power_factor_over_relaxation_time_1e10_W_per_m_K2_s": {"300 K": 2.9, "600 K": 7.9, "900 K": 14}, "doping_at_that_power_factor_per_cm3": {"300 K": 3e+19, "600 K": 9e+19, "900 K": 2e+20}, "seebeck_coefficient_at_that_power_factor_microvolt_per_K": {"300 K": -131, "600 K": -133, "900 K": -142}, "gap_of_these_bands_eV": 6.82}, "structure": {"cell": {"a": 12.164, "c": 9.089}, "sites": [["Sr", "18f", 0.042, 0.4725, 0.3045], ["Y", "3a", 0, 0, 0], ["Al", "3b", 0, 0, 0.5], ["B", "18f", 0.0573, 0.1901, 0.244], ["O", "18f", 0.0088, 0.2633, 0.195], ["O", "18f", 0.0312, 0.8701, 0.151], ["O", "18f", 0.0413, 0.1494, 0.3884]], "relaxed_in": "r²SCAN", "starting_structure": "a calculated one from the Materials Cloud three-dimensional crystals database, as copied in the data set Massive Atomic Diversity"}, "ground_state": {"method": "r²SCAN", "program": "dft", "energy_above_hull_meV_per_atom": 0, "magnetic_order": "none"}, "notes_on_the_results": {"notes": ["The bands are r²SCAN's, corrected by a fit to HSE06's own levels at 36 k-points. Near the edges the fit misses a point that is left out of it by about 2 meV, on average.", "The bands have a gap of 6.82 eV, against a gap of 5.75 eV in r²SCAN with spin–orbit coupling.", "Within 0.3 eV of their bottom, the conduction bands have minima at Γ (one valley).", "A null Seebeck coefficient at one doping is where the Fermi level would lie over 0.5 eV beyond the gap, which wasn't calculated."]}, "run_times": {"this_property": ["r²SCAN+SOC single point with band energies, 5 runs (32 atoms, 3×3×3 k-mesh): from 14 s (bands at 4 k-points) to 65 s (bands at 63 k-points) on 16 vCPUs (AMD EPYC), summing to 2.7 min.", "Gaussian-process model of a hybrid's correction to the bands, 3 runs: 1 to 2 s each on 4 vCPUs (AMD EPYC), summing to 4 s.", "HSE06+SOC single point with band energies, 5 runs (32 atoms, 3×3×3 k-mesh, bands at 6 k-points, light settings): 3.9 to 5.2 min each on 16 vCPUs (AMD EPYC), summing to 21 min.", "BoltzTraP2, band interpolation and Boltzmann transport (32 atoms, 24 bands, 73 irreducible k-points): 7 s on 4 vCPUs (AMD EPYC).", "BoltzTraP2, band interpolation and search for valleys (32 atoms, 24 bands, 73 irreducible k-points): 3 s on 4 vCPUs (AMD EPYC).", "Together these used 6.5 vCPU-hours."]}}